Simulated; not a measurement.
{"material": "amorphous Ge₂₅Te₆₆Se₉", "family": "selector and phase-change alloys", "design": {"base": "Te", "second": "Se", "second_percent": 9, "third": "Ge", "third_percent": 25, "fourth": null, "fourth_percent": 0}, "nominal_atomic_percent": {"Ge": 25.0, "Se": 9.0, "Te": 66.0}, "method": "One cell of this glass, which learned potentials quenched from the melt and DFT then relaxed. One cell's values scatter about the glass's. The melts were cooled under a load, which was chosen to bring six trial glasses near their measured densities. So fast a quench leaves more disorder than a real glass has, and the composition may really crystallise or unmix. VASP then calculated the cells in r²SCAN+rVV10 at one k-point, without spin. A cell counts as relaxed if no force is over 0.15 eV/Å. A learned potential proposes how the ions follow a strain or a field, and directions in which it slides are pinned. That can leave one cell's modulus a fifth too high. The moduli are Voigt's averages, an upper bound. Neighbours are counted within 0.4 Å of the sum of their covalent radii but not across four-membered rings, and their means are over the atoms. The mean bond length averages each kind of bond's median. The formation energy is from the elements' crystals and molecules, whose runs had their own cutoff and k-meshes, with no correction. The electrons' responses are plain r²SCAN's. The spectrum is of independent electrons on a finer mesh, with the empty bands raised by HSE06's shift. Tauc's line is fitted where α is 100,000 to 400,000 per cm. The index is at 1550 nm, from that spectrum alone. The index leaves out the defects' absorption, below the Tauc gap or under 0.25 eV in r²SCAN. A nearly gapless cell's index can be a fifth from the others'.", "check_against_measurements": {"summary": "Against measurements on chalcogenide films and glasses, this method's mean error, and its root-mean-square error in a change, were: density 3% low and 4% (32 cases, and 1 with no value); Young's modulus 14% low and 20% (32 cases); index 7% high and 11% (18 cases); dielectric constant κ 4% high and 24% (8 cases, and 2 with no value); Tauc gap 22% low and 29% (27 cases). Over amorphous materials of all sorts, they were 1% high and 2% for 50 bond lengths, and 1% high and 13% for 53 coordination numbers. Between like materials the Tauc gap did no better than predicting no change. There were too few cases to judge dielectric constant κ. No formation energy or thermal conductivity was compared.", "properties": {"density": {"bar": "met", "least_change_taken_as_resolved": "10%"}, "Young's modulus": {"bar": "missed, with an error in a change of 20%, against a bar of 13% and 44% for predicting no change", "least_change_taken_as_resolved": "22%"}, "refractive index": {"bar": "missed, with an error in a change of 11%, against a bar of 3.5% and 22% for predicting no change", "least_change_taken_as_resolved": "13%"}, "mean bond length": {"bar": "missed, with an error in a change of 2.7% among films, against a bar of 2% and 22% for predicting no change", "least_change_taken_as_resolved": "4%"}, "mean coordination number": {"bar": "missed, with an error in a change of 13% (15% among films), against a bar of 10% and 69% for predicting no change", "least_change_taken_as_resolved": "17%"}}, "failed": {"Tauc gap, between like materials": "an error in a change of 29%, against a bar of 9% and 24% for predicting no change"}}, "atoms_in_the_cell": {"Ge": 25, "Se": 9, "Te": 66}, "density_g_per_cm3": 5.216, "youngs_modulus_gpa": 18.071, "mean_coordination": 2.54, "mean_bond_length_angstrom": 2.646, "formation_energy_ev_per_atom": 0.038, "static_dielectric_constant": 25.951, "refractive_index": 4.037, "tauc_gap_ev": 0.718, "bulk_modulus_gpa": 14.582, "shear_modulus_gpa": 6.985, "electronic_dielectric_constant": 14.551, "hse06_gap_between_levels_at_gamma_ev": 0.857, "failures": [], "structure_from_the_learned_potential": {"cubic_cell_side_angstrom": 15.012, "positions_angstrom": {"Ge": [[3.217, 12.865, 4.378], [7.034, 1.348, 0.112], [1.68, 2.82, 14.517], [14.447, 4.376, 7.427], [10.218, 4.814, 1.992], [5.756, 13.231, 13.453], [2.523, 11.289, 6.13], [7.822, 4.682, 1.277], [13.629, 2.314, 1.674], [13.059, 0.041, 9.226], [11.551, 4.048, 9.676], [7.005, 10.089, 10.546], [11.317, 7.75, 2.204], [11.348, 11.365, 10.443], [14.607, 12.273, 4.089], [4.892, 8.402, 14.319], [4.586, 14.113, 7.34], [9.875, 10.59, 4.21], [9.571, 1.553, 11.261], [6.867, 1.616, 8.796], [9.28, 8.848, 7.097], [14.817, 12.652, 11.816], [14.463, 12.141, 8.02], [0.563, 5.484, 1.211], [4.259, 6.137, 7.931]], "Se": [[7.949, 9.635, 5.161], [11.342, 6.198, 0.368], [10.42, 6.292, 3.868], [2.721, 4.496, 0.924], [12.837, 11.556, 2.668], [6.748, 13.291, 6.71], [7.396, 7.004, 0.937], [4.411, 4.496, 9.61], [7.498, 3.597, 14.219]], "Te": [[14.098, 4.021, 10.033], [3.174, 5.145, 5.767], [4.523, 5.522, 13.312], [11.211, 2.378, 13.055], [5.553, 11.686, 4.362], [10.758, 1.624, 8.918], [0.09, 10.672, 10.08], [3.287, 7.736, 1.663], [3.345, 12.056, 8.455], [0.788, 14.219, 7.183], [3.098, 8.362, 8.781], [2.061, 13.936, 11.718], [4.117, 9.424, 5.22], [0.252, 2.68, 3.664], [3.569, 0.26, 5.193], [9.483, 13.171, 4.405], [5.393, 10.564, 0.944], [0.892, 6.874, 9.53], [13.85, 14.514, 5.166], [8.308, 14.445, 8.517], [10.619, 5.034, 11.886], [11.922, 12.717, 8.079], [8.76, 14.164, 11.69], [9.839, 7.283, 10.033], [10.844, 5.455, 7.644], [7.34, 8.592, 12.627], [13.831, 8.498, 2.734], [0.261, 7.911, 0.308], [13.322, 8.119, 12.371], [8.999, 2.242, 5.422], [9.045, 11.017, 9.042], [4.461, 0.783, 9.281], [6.772, 6.837, 7.556], [12.707, 14.155, 11.764], [14.736, 11.601, 14.196], [2.049, 6.777, 12.626], [2.923, 9.442, 12.816], [3.611, 12.169, 14.538], [11.09, 2.341, 2.241], [9.867, 9.867, 1.683], [5.284, 0.729, 13.199], [12.397, 3.509, 6.108], [7.619, 12.513, 0.15], [11.636, 9.413, 5.74], [12.216, 8.728, 9.814], [7.578, 1.439, 3.027], [5.948, 9.457, 8.167], [7.61, 3.167, 10.724], [1.627, 12.282, 2.452], [2.496, 3.126, 12.036], [14.205, 3.874, 14.553], [9.254, 14.843, 14.444], [6.143, 3.841, 3.046], [11.646, 13.875, 2.738], [1.741, 3.173, 6.992], [1.734, 0.44, 0.59], [5.64, 12.287, 10.986], [12.393, 10.203, 13.885], [14.618, 6.922, 7.04], [14.025, 0.026, 0.482], [14.489, 5.338, 3.571], [0.533, 1.258, 11.368], [0.015, 10.405, 6.021], [6.732, 3.12, 6.667], [5.877, 6.34, 11.043], [5.737, 7.282, 2.887]]}}, "structure_relaxed_by_dft": {"cubic_cell_side_angstrom": 15.162, "positions_angstrom": {"Ge": [[3.259, 12.951, 4.485], [7.177, 1.384, 0.018], [1.913, 2.875, 14.946], [14.713, 4.475, 7.414], [10.136, 4.745, 2.01], [5.927, 13.28, 13.955], [2.533, 11.478, 6.309], [7.731, 4.66, 1.309], [13.701, 2.259, 1.599], [13.725, 0.124, 9.787], [11.766, 4.159, 9.776], [7.353, 10.038, 10.684], [11.344, 7.664, 2.275], [11.87, 11.533, 10.496], [14.576, 12.386, 4.227], [5.258, 8.752, 13.76], [4.719, 14.265, 7.479], [9.928, 10.526, 4.238], [9.811, 1.578, 11.212], [7.044, 1.696, 8.713], [9.26, 8.961, 7.236], [15.0, 13.112, 12.073], [14.475, 12.513, 8.122], [0.481, 5.56, 1.283], [4.113, 6.126, 7.975]], "Se": [[7.959, 9.808, 5.297], [11.293, 6.142, 0.42], [10.431, 6.176, 3.918], [2.693, 4.714, 1.246], [12.907, 11.541, 2.725], [6.871, 13.317, 6.958], [7.161, 7.0, 1.205], [3.835, 4.666, 9.824], [7.49, 3.665, 14.341]], "Te": [[14.3, 4.688, 10.038], [3.195, 4.965, 5.818], [4.203, 6.154, 13.69], [11.23, 2.347, 13.199], [5.515, 11.693, 4.308], [11.447, 1.574, 9.115], [0.002, 11.168, 10.271], [3.13, 7.666, 2.255], [3.189, 12.437, 8.62], [0.662, 14.489, 7.007], [3.062, 8.48, 8.562], [1.77, 14.733, 11.62], [4.163, 9.542, 5.604], [0.158, 2.674, 3.59], [3.792, 0.201, 5.261], [9.612, 13.105, 4.404], [5.744, 10.204, 0.773], [0.388, 7.833, 8.869], [13.723, 14.662, 5.173], [8.571, 14.72, 8.367], [10.682, 5.006, 12.011], [11.914, 12.672, 8.024], [8.788, 14.38, 11.513], [9.925, 7.262, 10.14], [10.967, 5.401, 7.662], [7.661, 8.373, 12.703], [13.805, 8.444, 2.856], [0.167, 7.983, 0.374], [13.3, 8.148, 12.56], [9.082, 2.323, 5.321], [9.329, 11.123, 9.281], [4.771, 0.712, 9.482], [6.67, 6.777, 7.719], [12.608, 14.111, 12.035], [0.087, 11.59, 14.199], [1.8, 7.315, 12.907], [3.629, 10.017, 12.136], [4.038, 12.272, 0.271], [11.097, 2.273, 2.076], [9.903, 9.758, 1.733], [5.19, 0.602, 13.544], [12.584, 3.516, 6.244], [8.134, 12.55, 15.15], [11.604, 9.254, 5.753], [12.349, 8.564, 9.96], [7.736, 1.382, 2.765], [6.123, 9.459, 8.351], [7.989, 3.313, 10.511], [1.499, 12.459, 2.678], [3.274, 3.177, 12.818], [14.545, 3.807, 14.696], [9.361, 15.001, 14.374], [6.055, 3.685, 3.007], [11.662, 13.803, 2.61], [1.798, 3.09, 7.243], [1.787, 0.395, 0.753], [5.633, 11.989, 11.53], [12.755, 10.481, 13.939], [14.936, 6.857, 6.385], [14.243, 15.128, 0.453], [14.257, 5.25, 3.503], [0.275, 1.921, 10.899], [0.001, 10.643, 6.218], [6.735, 3.067, 6.513], [5.546, 6.167, 11.168], [5.551, 6.904, 3.237]]}}, "run_times": ["melt and quench on a learned NEP in LAMMPS, and an anneal on PET-MAD-S 1.6, 6 runs (100 atoms): 846 to 1,063 s each on 4 vCPUs (AMD EPYC).", "r²SCAN+rVV10 relaxation in VASP, 6 runs (100 atoms): 739 to 3,004 s each on 16 vCPUs (AMD EPYC).", "r²SCAN response to a field in VASP, 3 runs (100 atoms): 1,398 to 4,991 s each on 16 vCPUs (AMD EPYC, Intel Xeon).", "r²SCAN+rVV10 force constants in VASP, 3 runs (100 atoms): 581 to 1,120 s each on 16 vCPUs (AMD EPYC, Intel Xeon).", "r²SCAN+rVV10 elastic constants in VASP, 6 runs (100 atoms): 825 to 1,667 s each on 16 vCPUs (AMD EPYC, Intel Xeon).", "HSE06 levels in VASP, 4 runs (100 atoms): 206 to 253 s each on 16 vCPUs (AMD EPYC, Intel Xeon).", "r²SCAN optical spectrum in VASP, 4 runs (100 atoms): 534 to 1,012 s each on 16 vCPUs (AMD EPYC).", "r²SCAN response to a field in VASP, with no result: 74 s on 16 vCPUs (Intel Xeon)."]}